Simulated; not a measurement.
{"series": "Responses to fields and strains: Ga0.75Sc0.25N with 6 X on cation sites, in a cell of 48 formula units, stress-free", "what_changes": "the element X", "about": "These values are gathered from the members' own records, and the series may have further members that aren't given here. A pair of members is compared in the methods that have both. The methods disagree on it if two put it in opposite orders, each by more than any stated margin, and it's otherwise too close to tell if one is within that margin. Signs are counted likewise. A percentage is null where the mean size is within the margin. Agreement between methods doesn't show that they're right.", "quantities": [{"quantity": "the wurtzite phase's static permittivity along c", "methods_and_checks": ["DFT, for one domain at 0 K, from structures that the learned potential PET-MAD proposed. Each functional has its own relaxations. Against measurements, the static permittivity of stress-free cells in r²SCAN+rVV10 had errors of +0 to +1% (2 values) in GaN."], "members": [{"member": "B", "r²SCAN+rVV10": 14.31, "r²SCAN": 14.33, "PBEsol": 15.2, "LDA": 14.91, "HSE06": 13.75}, {"member": "Y", "r²SCAN+rVV10": 15.09, "r²SCAN": 15.09, "PBEsol": 16.03, "LDA": 15.69, "HSE06": 14.53}, {"member": "La", "r²SCAN+rVV10": 16.46, "r²SCAN": 16.45, "PBEsol": 17.52, "LDA": 17.17, "HSE06": 15.65}, {"member": "Lu", "r²SCAN+rVV10": 14.38, "r²SCAN": 14.33, "PBEsol": 15.19, "LDA": 14.89, "HSE06": 13.87}, {"member": "Gd", "r²SCAN+rVV10": 15.09, "r²SCAN": 15.1, "PBEsol": 16.0, "LDA": 15.66, "HSE06": 14.53}, {"member": "In", "r²SCAN+rVV10": 12.8, "r²SCAN": 12.87, "PBEsol": 13.53, "LDA": 13.11, "HSE06": 12.36}], "agreement": {"margin": 0.05, "all methods": {"on_each_member's_sign": {"agree": 6, "disagree": 0}, "on_each_pair's_order": {"agree": 13, "disagree": 0, "too_close_to_tell": 2}}, "r²SCAN against r²SCAN+rVV10": {"on_each_member's_sign": {"agree": 6, "disagree": 0}, "on_each_pair's_order": {"agree": 13, "disagree": 0, "too_close_to_tell": 2}, "mean_difference": 0.00667, "mean_absolute_difference_as_percent_of_the_mean_size": 0.2, "mean_absolute_difference_in_changes_between_members_as_percent_of_their_mean_size": 3.3}, "PBEsol against r²SCAN+rVV10": {"on_each_member's_sign": {"agree": 6, "disagree": 0}, "on_each_pair's_order": {"agree": 13, "disagree": 0, "too_close_to_tell": 2}, "mean_difference": 0.89, "mean_absolute_difference_as_percent_of_the_mean_size": 6.1, "mean_absolute_difference_in_changes_between_members_as_percent_of_their_mean_size": 9.6}, "LDA against r²SCAN+rVV10": {"on_each_member's_sign": {"agree": 6, "disagree": 0}, "on_each_pair's_order": {"agree": 13, "disagree": 0, "too_close_to_tell": 2}, "mean_difference": 0.55, "mean_absolute_difference_as_percent_of_the_mean_size": 3.7, "mean_absolute_difference_in_changes_between_members_as_percent_of_their_mean_size": 10.8}, "HSE06 against r²SCAN+rVV10": {"on_each_member's_sign": {"agree": 6, "disagree": 0}, "on_each_pair's_order": {"agree": 14, "disagree": 0, "too_close_to_tell": 1}, "mean_difference": -0.573, "mean_absolute_difference_as_percent_of_the_mean_size": 3.9, "mean_absolute_difference_in_changes_between_members_as_percent_of_their_mean_size": 9.4}}}, {"quantity": "the wurtzite phase's e33, in C/m²", "methods_and_checks": ["DFT, for one domain at 0 K, from structures that the learned potential PET-MAD proposed. Each functional has its own relaxations. This quantity wasn't checked against measurements in GaN."], "members": [{"member": "B", "r²SCAN+rVV10": 2.12, "r²SCAN": 2.02, "PBEsol": 2.12, "LDA": 2.23, "HSE06": 2.06}, {"member": "Y", "r²SCAN+rVV10": 2.24, "r²SCAN": 2.12, "PBEsol": 2.27, "LDA": 2.41, "HSE06": 2.15}, {"member": "La", "r²SCAN+rVV10": 1.91, "r²SCAN": 1.78, "PBEsol": 1.96, "LDA": 2.08, "HSE06": 1.79}, {"member": "Lu", "r²SCAN+rVV10": 2.23, "r²SCAN": 2.1, "PBEsol": 2.22, "LDA": 2.37, "HSE06": 2.11}, {"member": "Gd", "r²SCAN+rVV10": 2.11, "r²SCAN": 2.0, "PBEsol": 2.14, "LDA": 2.27, "HSE06": 2.01}, {"member": "In", "r²SCAN+rVV10": 1.53, "r²SCAN": 1.44, "PBEsol": 1.47, "LDA": 1.57, "HSE06": 1.44}], "agreement": {"margin": 0.015, "all methods": {"on_each_member's_sign": {"agree": 6, "disagree": 0}, "on_each_pair's_order": {"agree": 13, "disagree": 1, "too_close_to_tell": 1}}, "r²SCAN against r²SCAN+rVV10": {"on_each_member's_sign": {"agree": 6, "disagree": 0}, "on_each_pair's_order": {"agree": 13, "disagree": 0, "too_close_to_tell": 2}, "mean_difference": -0.113, "mean_absolute_difference_as_percent_of_the_mean_size": 5.6, "mean_absolute_difference_in_changes_between_members_as_percent_of_their_mean_size": 6.6}, "PBEsol against r²SCAN+rVV10": {"on_each_member's_sign": {"agree": 6, "disagree": 0}, "on_each_pair's_order": {"agree": 13, "disagree": 0, "too_close_to_tell": 2}, "mean_difference": 0.00667, "mean_absolute_difference_as_percent_of_the_mean_size": 1.5, "mean_absolute_difference_in_changes_between_members_as_percent_of_their_mean_size": 15.5}, "LDA against r²SCAN+rVV10": {"on_each_member's_sign": {"agree": 6, "disagree": 0}, "on_each_pair's_order": {"agree": 13, "disagree": 0, "too_close_to_tell": 2}, "mean_difference": 0.132, "mean_absolute_difference_as_percent_of_the_mean_size": 6.5, "mean_absolute_difference_in_changes_between_members_as_percent_of_their_mean_size": 18.8}, "HSE06 against r²SCAN+rVV10": {"on_each_member's_sign": {"agree": 6, "disagree": 0}, "on_each_pair's_order": {"agree": 13, "disagree": 0, "too_close_to_tell": 2}, "mean_difference": -0.0967, "mean_absolute_difference_as_percent_of_the_mean_size": 4.8, "mean_absolute_difference_in_changes_between_members_as_percent_of_their_mean_size": 8.8}}}, {"quantity": "the wurtzite phase's d33 with its plane clamped, in pm/V", "methods_and_checks": ["DFT, for one domain at 0 K, from structures that the learned potential PET-MAD proposed. Each functional has its own relaxations. This quantity wasn't checked against measurements in GaN."], "members": [{"member": "B", "r²SCAN+rVV10": 8.47, "r²SCAN": 8.08, "PBEsol": 8.95, "LDA": 8.97, "HSE06": 8.15}, {"member": "Y", "r²SCAN+rVV10": 11.24, "r²SCAN": 10.63, "PBEsol": 12.23, "LDA": 12.37, "HSE06": 10.7}, {"member": "La", "r²SCAN+rVV10": 9.2, "r²SCAN": 8.55, "PBEsol": 10.08, "LDA": 10.24, "HSE06": 8.42}, {"member": "Lu", "r²SCAN+rVV10": 11.24, "r²SCAN": 10.45, "PBEsol": 11.91, "LDA": 12.26, "HSE06": 10.44}, {"member": "Gd", "r²SCAN+rVV10": 10.31, "r²SCAN": 9.73, "PBEsol": 11.16, "LDA": 11.34, "HSE06": 9.69}, {"member": "In", "r²SCAN+rVV10": 6.08, "r²SCAN": 5.7, "PBEsol": 6.11, "LDA": 6.19, "HSE06": 5.6}], "agreement": {"margin": 0.05, "all methods": {"on_each_member's_sign": {"agree": 6, "disagree": 0}, "on_each_pair's_order": {"agree": 14, "disagree": 0, "too_close_to_tell": 1}}, "r²SCAN against r²SCAN+rVV10": {"on_each_member's_sign": {"agree": 6, "disagree": 0}, "on_each_pair's_order": {"agree": 14, "disagree": 0, "too_close_to_tell": 1}, "mean_difference": -0.567, "mean_absolute_difference_as_percent_of_the_mean_size": 6.0, "mean_absolute_difference_in_changes_between_members_as_percent_of_their_mean_size": 8.1}, "PBEsol against r²SCAN+rVV10": {"on_each_member's_sign": {"agree": 6, "disagree": 0}, "on_each_pair's_order": {"agree": 14, "disagree": 0, "too_close_to_tell": 1}, "mean_difference": 0.65, "mean_absolute_difference_as_percent_of_the_mean_size": 6.9, "mean_absolute_difference_in_changes_between_members_as_percent_of_their_mean_size": 17.5}, "LDA against r²SCAN+rVV10": {"on_each_member's_sign": {"agree": 6, "disagree": 0}, "on_each_pair's_order": {"agree": 14, "disagree": 0, "too_close_to_tell": 1}, "mean_difference": 0.805, "mean_absolute_difference_as_percent_of_the_mean_size": 8.5, "mean_absolute_difference_in_changes_between_members_as_percent_of_their_mean_size": 19.1}, "HSE06 against r²SCAN+rVV10": {"on_each_member's_sign": {"agree": 6, "disagree": 0}, "on_each_pair's_order": {"agree": 14, "disagree": 0, "too_close_to_tell": 1}, "mean_difference": -0.59, "mean_absolute_difference_as_percent_of_the_mean_size": 6.3, "mean_absolute_difference_in_changes_between_members_as_percent_of_their_mean_size": 9.6}}}, {"quantity": "the wurtzite phase's thickness coupling kt², in %", "methods_and_checks": ["DFT, for one domain at 0 K, from structures that the learned potential PET-MAD proposed. Each functional has its own relaxations. This quantity wasn't checked against measurements in GaN."], "members": [{"member": "B", "r²SCAN+rVV10": 12.4, "r²SCAN": 11.4, "PBEsol": 12.3, "LDA": 13.1, "HSE06": 12.1}, {"member": "Y", "r²SCAN+rVV10": 15.8, "r²SCAN": 14.4, "PBEsol": 16.4, "LDA": 17.7, "HSE06": 15.2}, {"member": "La", "r²SCAN+rVV10": 10.8, "r²SCAN": 9.5, "PBEsol": 11.3, "LDA": 12.3, "HSE06": 9.8}, {"member": "Lu", "r²SCAN+rVV10": 16.4, "r²SCAN": 14.7, "PBEsol": 16.4, "LDA": 18.1, "HSE06": 15.2}, {"member": "Gd", "r²SCAN+rVV10": 14.0, "r²SCAN": 12.7, "PBEsol": 14.4, "LDA": 15.7, "HSE06": 13.1}, {"member": "In", "r²SCAN+rVV10": 7.6, "r²SCAN": 6.7, "PBEsol": 7.0, "LDA": 7.7, "HSE06": 6.9}], "agreement": {"margin": 0.15, "all methods": {"on_each_member's_sign": {"agree": 6, "disagree": 0}, "on_each_pair's_order": {"agree": 14, "disagree": 0, "too_close_to_tell": 1}}, "r²SCAN against r²SCAN+rVV10": {"on_each_member's_sign": {"agree": 6, "disagree": 0}, "on_each_pair's_order": {"agree": 15, "disagree": 0}, "mean_difference": -1.27, "mean_absolute_difference_as_percent_of_the_mean_size": 9.9, "mean_absolute_difference_in_changes_between_members_as_percent_of_their_mean_size": 8.6}, "PBEsol against r²SCAN+rVV10": {"on_each_member's_sign": {"agree": 6, "disagree": 0}, "on_each_pair's_order": {"agree": 14, "disagree": 0, "too_close_to_tell": 1}, "mean_difference": 0.133, "mean_absolute_difference_as_percent_of_the_mean_size": 2.9, "mean_absolute_difference_in_changes_between_members_as_percent_of_their_mean_size": 13.5}, "LDA against r²SCAN+rVV10": {"on_each_member's_sign": {"agree": 6, "disagree": 0}, "on_each_pair's_order": {"agree": 15, "disagree": 0}, "mean_difference": 1.27, "mean_absolute_difference_as_percent_of_the_mean_size": 9.9, "mean_absolute_difference_in_changes_between_members_as_percent_of_their_mean_size": 20.1}, "HSE06 against r²SCAN+rVV10": {"on_each_member's_sign": {"agree": 6, "disagree": 0}, "on_each_pair's_order": {"agree": 14, "disagree": 0, "too_close_to_tell": 1}, "mean_difference": -0.783, "mean_absolute_difference_as_percent_of_the_mean_size": 6.1, "mean_absolute_difference_in_changes_between_members_as_percent_of_their_mean_size": 9.7}}}, {"quantity": "the wurtzite phase's C33, in GPa", "methods_and_checks": ["DFT, for one domain at 0 K, from structures that the learned potential PET-MAD proposed. Each functional has its own relaxations. Against measurements, the stiffness of stress-free cells in r²SCAN+rVV10 had errors of −2 to +5% (5 values) in GaN."], "members": [{"member": "B", "r²SCAN+rVV10": 250.0, "r²SCAN": 250.0, "PBEsol": 236.0, "LDA": 248.0, "HSE06": 253.0}, {"member": "Y", "r²SCAN+rVV10": 199.0, "r²SCAN": 200.0, "PBEsol": 186.0, "LDA": 195.0, "HSE06": 201.0}, {"member": "La", "r²SCAN+rVV10": 208.0, "r²SCAN": 209.0, "PBEsol": 194.0, "LDA": 203.0, "HSE06": 212.0}, {"member": "Lu", "r²SCAN+rVV10": 198.0, "r²SCAN": 201.0, "PBEsol": 186.0, "LDA": 194.0, "HSE06": 202.0}, {"member": "Gd", "r²SCAN+rVV10": 205.0, "r²SCAN": 205.0, "PBEsol": 191.0, "LDA": 201.0, "HSE06": 207.0}, {"member": "In", "r²SCAN+rVV10": 252.0, "r²SCAN": 253.0, "PBEsol": 241.0, "LDA": 253.0, "HSE06": 258.0}], "agreement": {"margin": 1.5, "all methods": {"on_each_member's_sign": {"agree": 6, "disagree": 0}, "on_each_pair's_order": {"agree": 14, "disagree": 0, "too_close_to_tell": 1}}, "r²SCAN against r²SCAN+rVV10": {"on_each_member's_sign": {"agree": 6, "disagree": 0}, "on_each_pair's_order": {"agree": 14, "disagree": 0, "too_close_to_tell": 1}, "mean_difference": 1.0, "mean_absolute_difference_as_percent_of_the_mean_size": 0.5, "mean_absolute_difference_in_changes_between_members_as_percent_of_their_mean_size": 4.2}, "PBEsol against r²SCAN+rVV10": {"on_each_member's_sign": {"agree": 6, "disagree": 0}, "on_each_pair's_order": {"agree": 14, "disagree": 0, "too_close_to_tell": 1}, "mean_difference": -13.0, "mean_absolute_difference_as_percent_of_the_mean_size": 5.9, "mean_absolute_difference_in_changes_between_members_as_percent_of_their_mean_size": 5.2}, "LDA against r²SCAN+rVV10": {"on_each_member's_sign": {"agree": 6, "disagree": 0}, "on_each_pair's_order": {"agree": 14, "disagree": 0, "too_close_to_tell": 1}, "mean_difference": -3.0, "mean_absolute_difference_as_percent_of_the_mean_size": 1.5, "mean_absolute_difference_in_changes_between_members_as_percent_of_their_mean_size": 8.5}, "HSE06 against r²SCAN+rVV10": {"on_each_member's_sign": {"agree": 6, "disagree": 0}, "on_each_pair's_order": {"agree": 14, "disagree": 0, "too_close_to_tell": 1}, "mean_difference": 3.5, "mean_absolute_difference_as_percent_of_the_mean_size": 1.6, "mean_absolute_difference_in_changes_between_members_as_percent_of_their_mean_size": 6.3}}}]}